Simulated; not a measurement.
{"formula": "BeSnAs2", "space_group": "I-42d", "property": "surface energy and band edges", "of": {"face": "(1 0 1)", "termination": "half a plane of As, with Sn at 0.63 Å beneath it as cut"}, "method": {"name": "r²SCAN on a slab", "program": "dft", "known_error": "In our r²SCAN tests on ten faces, ionisation energies were 0.8 eV too low on average and up to 1.7 (MgO and ZnO), and seven faces' affinities 0.4 eV off on average and up to 1.2; the surface energy is untested."}, "notes": ["The band edges are the crystal's own, and leave out the face's states in the gap.", "The cut leaves half of one plane on each side, and a face that ends in a whole plane can have very different values.", "The cut breaks 8.5 Sn–As (2.62 Å) and 2.8 Be–As (2.28 Å) bonds per nm², for the two new faces together.", "The slab is bare and stoichiometric. A learned potential (PET-OMat) chose its cut and starting positions, from which r²SCAN relaxed it, with its middle held. A reconstruction may have been missed.", "The remaining notes are on the crystal's structure and ground state.", "With spin–orbit coupling a gap in r²SCAN is usually too narrow, so it needn't be nearer the real one than the gap without."], "caution": "Some of these results are doubtful; see the notes after them.", "values": {"surface_energy_J_per_m2": 1.03, "ionisation_energy_eV": 4.75, "electron_affinity_eV": 3.76, "gap_at_face_eV": 0.57, "empty_surface_states_below_conduction_bottom_eV": 0.42, "tensile_surface_stress_averaged_over_directions_N_per_m": 1.9, "outer_atoms_move_out_from_slab_middle_A": {"As": -0.3}}, "structure": {"cell": {"a": 5.613, "c": 11.295}, "sites": [["Be", "4a", 0, 0, 0], ["Sn", "4b", 0, 0, 0.5], ["As", "8d", 0.1974, 0.25, 0.125]], "relaxed_in": "r²SCAN", "starting_structure": "a calculated one from the Materials Project", "slab": {"atoms": 64, "thickness_A": 20.1, "surface_cell": {"a": 5.61, "b": 12.61, "gamma": 90.0}}}, "ground_state": {"method": "r²SCAN", "program": "dft", "energy_above_hull_meV_per_atom": 0, "magnetic_order": "none"}, "notes_on_the_results": {"notes": ["Relaxing moves As atoms by up to 1.2 Å, so the values are of a face that has rearranged, and may no longer end as it was cut.", "A calculation of the band edges in HSE06 failed.", "The values leave out spin–orbit coupling, which takes the crystal's gap from 0.99 to 0.88 eV, and can move both band edges.", "Another cut of this face gives 1.15 J/m², as the mean of its two sides.", "Another cut of this face gives 0.98 J/m², as the mean of its two sides.", "The remaining notes are on the crystal's structure and ground state.", "At its size, the gap in r²SCAN is typically 20 to 40% too narrow, by our tests, and can be under half the real one."]}, "run_times": {"this_property": ["The learned potential PET-OMat, first guess at the structure, which DFT may not use (8 atoms): 7 s on 4 vCPUs (Intel Xeon).", "The learned potential PET-OMat, screening and relaxations of candidate slabs, 4 runs (at most 128 atoms): from 51 s (1 face) to 4.2 min (13 faces) on 16 vCPUs, summing to 7.2 min.", "r²SCAN relaxation in a fixed cell, 12 runs (cell with vacuum): from 18 s (24 atoms, 9 k-points, 5 steps) to 3.9 min (64 atoms, 24 k-points, 5 steps) on 16 vCPUs (AMD EPYC), summing to 15 min.", "r²SCAN single point, 25 runs: from 7 s (16 atoms, 90 k-points) to 4.0 min (48 atoms, 48 k-points, cell with vacuum) on 16 vCPUs, summing to 27 min.", "r²SCAN single point, 9 runs: from 8 s (8 atoms, 60 k-points) to 2.1 min (8 atoms, 1,040 k-points) on 4 vCPUs (AMD EPYC), summing to 5.8 min.", "r²SCAN single point with band energies, 3 runs (cell with vacuum): from 63 s (40 atoms, 25 k-points, bands at 20 k-points) to 2.5 min (64 atoms, 15 k-points, bands at 18 k-points) on 16 vCPUs (AMD EPYC), summing to 5.9 min.", "r²SCAN single point with band energies (8 atoms, 75 k-points, bands at 1 k-point): 5 s on 4 vCPUs (AMD EPYC).", "HSE06 single point with band energies, 2 runs (8 atoms, 75 k-points, bands at 1 k-point): 15 to 20 s each on 16 vCPUs (AMD EPYC).", "HSE06 single point, 4 runs (cell with vacuum): from 6.3 min (24 atoms, 9 k-points) to 38 min (48 atoms, 6 k-points) on 16 vCPUs (AMD EPYC), summing to 84 min.", "HSE06 single point, unfinished (48 atoms, 6 k-points, cell with vacuum): 5.0 h on 16 vCPUs (AMD EPYC).", "Together these used 118 vCPU-hours.", "These runs were for 7 cuts of its faces together."]}}